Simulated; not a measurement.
{"property": "how strain changes a hop's barrier", "host": "hcp Ru", "formula": "Ru", "defect": "Sn on a site of Ru paired with a vacancy of Ru", "symbol": "Sn_Ru–v_Ru", "method": "Plane-wave PAW DFT, in a supercell of 96 sites with 4×4×4 k-points, Methfessel–Paxton smearing of 0.2 eV and the defect's own symmetry, at 0 K and without vibrations, dispersion or spin–orbit coupling. The starts are the lowest form and the highest saddle of the lowest path for long-range travel that a search with elastic bands had found in r²SCAN, without strain and with an older build. That path keeps the vacancy within 3.8 Å of the guest. PBEsol relaxed the atoms to 0.005 eV/Å without strain, and to 0.01 at each strain of the series. The saddle, to twice those forces, came from a minimum-mode search on 2×2×2 k-points that tested its curvature and order once but not its ends, and was mostly followed by relaxations across that mode and our own Newton steps along it. r²SCAN and RPBE each moved the atoms again, without strain. Each method has its own lattice and elastic constants, and its cutoff's middle is 390 eV in PBEsol, 450 eV in r²SCAN and 390 eV in RPBE. Each relaxed cell was searched for lower electronic states of that symmetry. A strained one starts from the unstrained structure and magnetic order, so another form may come lower under strain. Dipoles come from the stress less the perfect supercell's, averaged over the defect's own symmetry.", "known_error": "This kind missed its check against measurements. The main methods missed five measured migration volumes, all small and four of them in metals, by 93% of their mean size on average, and one in its sign. PBEsol came within 15% on average of ten activation volumes of diffusion in Cu, Ag, Au and Al, but those are mostly the vacancy's formation. Five interstitials' anisotropies at rest in bcc metals came within 4% on average, though four were measured only as one range. No compound or saddle's anisotropy was checked. The k-mesh suits the barrier and the migration volume, in which its error mostly cancels, but is coarse for each state's own relaxation volume and dipole. ", "definitions": "Strain and stress are positive in tension. The conventional cell's a lies along x and its b in the plane of x and y, and tensors are listed as xx, yy, zz, yz, xz and xy. The elastic dipole is minus the formation energy's slope in the strain, with the atoms' chemical potentials fixed. The relaxation volume is that energy's slope in the pressure, where 1 Å³ is 6.24 meV/GPa. It's the crystal's change of volume at a fixed number of sites. An atom's listed neighbours are only its nearest, and may leave out bonds that are over about a tenth longer. So these volumes and the series leave out the new site that a vacancy's atom may take elsewhere, which its formation volume and enthalpy would include. The barrier is the saddle's energy over the lowest form's, which needn't lie beside it, and leaves out the defect's formation. The migration dipole is the saddle's less the mean over the lowest form's orientations, and a positive migration volume means that pressure raises the barrier. Under biaxial strain the crystal is a film on the named plane with a free face, and under uniaxial stress a bar along the named direction with free sides, both by linear elasticity. Slopes are for the printed orientation under each equivalent plane or direction. The series takes at each sign the one that lowers the energy most, as if the defect could turn, and does so for the form and the saddle separately, so it gives the easiest copy of this hop, which needn't be enough for long-range travel. The barrier's slopes hold only while a strain splits the lowest form's orientations by less than kT.", "notes": ["In this host the slopes under biaxial strain or uniaxial stress may depend on the k-mesh. In three of eight repeats on a finer k-mesh in non-cubic metals, a single defect's slope under biaxial strain or uniaxial stress moved by 12 to 17%, while its volume held.", "Another form lay within 0.15 eV of the lowest, and could fall below it under strain.", "Another path's top lay within 0.15 eV of this saddle, and could come lower under strain."], "host_crystal": {"space_group": "P6_3/mmc", "a_b_c_Å": {"PBEsol": [2.691, 2.691, 4.247], "r²SCAN": [2.704, 2.704, 4.262], "RPBE": [2.734, 2.734, 4.312]}, "volume_per_atom_Å3": {"PBEsol": 13.32, "r²SCAN": 13.49, "RPBE": 13.96}, "bulk_modulus_GPa": {"PBEsol": 347, "r²SCAN": 338, "RPBE": 296}, "elastic_constants_in_PBEsol_GPa": {"C11": 630, "C12": 203, "C13": 189, "C33": 711, "C44": 209, "C66": 214}}, "lowest_form": {"structure_in_PBEsol": {"point_group_within_0.04_Å": "m", "in_words": "One Sn has 11 Ru at 2.65 to 2.82 Å, and lies 0.16 Å from a site of Ru, which in the perfect crystal has 12 neighbours at a mean 2.66 Å. A site of Ru, which in the perfect crystal has 12 neighbours at a mean 2.66 Å, is empty, with 1 Sn at 2.47 Å and 11 Ru at 2.60 to 2.74 Å from its middle.", "nearest_atoms_Å": ["Sn -0.63 0.37 -0.99", "Ru 0.63 -1.88 3.11", "Ru 1.95 0.39 3.11", "Ru -0.69 0.40 3.13", "Ru -0.72 2.01 1.08", "Ru -2.10 -0.38 1.08", "Ru 0.68 -1.97 -1.14", "Ru 2.04 0.40 -1.14", "Ru 1.98 -2.69 1.01", "Ru 3.32 -0.37 1.01", "Ru 1.98 1.96 1.00", "Ru -0.71 -2.69 1.00", "Ru 0.67 2.78 -1.11", "Ru -2.07 -1.97 -1.11", "Ru 0.66 -0.38 -3.31", "Ru -0.71 1.98 -3.29", "Ru -2.07 -0.37 -3.29", "Ru -2.09 2.78 -1.13", "Ru -3.45 0.42 -1.13"]}, "Bader_charges_and_volumes_in_PBEsol": "Sn +0.60 e and 14.9 Å³", "elastic_dipole_eV": {"PBEsol": [2.2, 1.9, 6.6, 1.0, -1.8, -0.3], "r²SCAN": [2.4, 2.2, 7.0, 1.0, -1.7, -0.2], "RPBE": [2.9, 2.6, 7.1, 1.0, -1.8, -0.2]}, "relaxation_volume_Å3": {"PBEsol": 1.6, "r²SCAN": 1.8, "RPBE": 2.2}}, "saddle": {"structure_in_PBEsol": {"point_group_within_0.04_Å": "m", "in_words": "One Sn has 11 Ru at 2.52 to 2.78 Å, and lies on a site of Ru, which in the perfect crystal has 12 neighbours at a mean 2.66 Å. One Ru lies between the sites, with 2 Ru at 2.37 to 2.41 Å, 1 Sn at 2.52 Å and 1 Ru at 2.59 Å. A site of Ru, which in the perfect crystal has 12 neighbours at a mean 2.66 Å, is empty, with 10 Ru at 2.58 to 2.89 Å and 1 Sn at 2.71 Å from its middle. A second has the same distances.", "nearest_atoms_Å": ["Sn -0.60 -0.34 -1.67", "Ru 0.31 0.18 0.62", "Ru 2.36 1.36 0.51", "Ru -0.57 -0.33 2.79", "Ru 2.12 -0.29 2.60", "Ru 0.81 1.98 2.60", "Ru -1.93 -1.11 0.60", "Ru -1.83 2.02 2.64", "Ru 0.83 -2.60 2.64", "Ru 2.18 -0.29 -1.54", "Ru 0.84 2.03 -1.54", "Ru -1.93 -1.11 -3.81", "Ru -1.87 2.07 -1.59", "Ru 0.86 -2.65 -1.59", "Ru 0.85 -1.09 -3.79", "Ru -0.52 1.28 -3.79", "Ru -3.19 1.26 0.53", "Ru -0.51 -3.40 0.53", "Ru 3.51 -1.09 0.54", "Ru 0.81 3.59 0.54"]}, "Bader_charges_and_volumes_in_PBEsol": "Sn +0.58 e and 13.9 Å³; Ru -0.03 e and 16.2 Å³", "elastic_dipole_eV": {"PBEsol": [10.7, 3.8, 13.8, -0.3, -0.5, 6.0], "r²SCAN": [11.0, 4.6, 14.1, -0.2, -0.4, 5.5], "RPBE": [10.7, 4.6, 13.9, -0.3, -0.5, 5.3]}, "relaxation_volume_Å3": {"PBEsol": 4.3, "r²SCAN": 4.6, "RPBE": 5.2}}, "hop": {"largest_moves_between_its_ends": "Ru by (1.4, -2.4, 0.0) Å", "barrier_eV": {"PBEsol": 2.68, "r²SCAN": 2.6, "RPBE": 2.42}, "migration_dipole_eV": {"PBEsol": [8.6, 1.7, 7.2, -0.3, -0.5, 6.0], "r²SCAN": [8.7, 2.3, 7.2, -0.2, -0.4, 5.5], "RPBE": [8.0, 1.9, 6.7, -0.3, -0.5, 5.3]}, "migration_volume_Å3": {"PBEsol": 2.7, "r²SCAN": 2.8, "RPBE": 3.0}, "slopes_of_the_barrier": {"meV_per_%_of_biaxial_strain": {"(0 0 1)": {"PBEsol": -66, "r²SCAN": -72, "RPBE": -64}}, "meV_per_%_of_strain_under_uniaxial_stress": {"[1 0 0], [1 1 0]": {"PBEsol": -68, "r²SCAN": -67, "RPBE": -62}, "[0 1 0]": {"PBEsol": 63, "r²SCAN": 54, "RPBE": 52}}}, "classical_rates_with_an_assumed_prefactor_of_1e13_per_s": {"at_400_°C": {"log10_of_hops_per_s": {"PBEsol": -7.1, "r²SCAN": -6.5, "RPBE": -5.1}, "factor_at_1_GPa_of_pressure": {"PBEsol": 0.75, "r²SCAN": 0.74, "RPBE": 0.73}, "range_of_the_methods_in_decades": 2.0}}}, "agreement_of_the_methods": "Each of the defect's volumes and slopes has 3 methods. Of the 6 that aren't close to zero, they agree on every sign, and their range is a median 14% of the largest size.", "series_in_PBEsol": {"hydrostatic_pressure": {"volume_change_%": [-1.5, 0.0, 1.5], "pressure_GPa": [5.41, 0.0, -5.01], "lowest_form": {"mean_distance_from_Sn_to_its_11_nearest_Ru_Å": [2.723, 2.74, 2.757], "mean_distance_from_an_empty_site_of_Ru_to_its_neighbours_Å": [2.637, 2.655, 2.673]}, "saddle": {"mean_distance_from_Sn_to_its_11_nearest_Ru_Å": [2.68, 2.697, 2.714], "mean_distance_from_an_empty_site_of_Ru_to_its_neighbours_less_any_that_has_left_its_site_Å": [2.676, 2.693, 2.71]}, "barrier_eV": [2.768, 2.681, 2.595]}, "biaxial_strain_on_(0 0 1)": {"strain_%": [-2.0, -1.0, 0.0, 1.0, 2.0], "stress_GPa": [-16.55, -7.79, 0.0, 6.87, 12.88], "volume_change_per_unit_strain": 1.47, "lowest_form": {"mean_distance_from_Sn_to_its_11_nearest_Ru_Å": [2.706, 2.723, 2.74, 2.759, 2.778], "mean_distance_from_an_empty_site_of_Ru_to_its_neighbours_Å": [2.622, 2.638, 2.655, 2.671, 2.689]}, "saddle": {"mean_distance_from_Sn_to_its_11_nearest_Ru_Å": [2.665, 2.681, 2.697, 2.713, 2.731], "mean_distance_from_an_empty_site_of_Ru_to_its_neighbours_less_any_that_has_left_its_site_Å": [2.664, 2.678, 2.693, 2.708, 2.723]}, "barrier_eV": [2.788, 2.741, 2.681, 2.61, 2.529]}, "uniaxial_stress_along_[1 0 0]_unless_another_is_named": {"strain_%": [-1.0, 0.0, 1.0], "stress_GPa": [-5.65, 0.0, 5.15], "volume_change_per_unit_strain": 0.54, "lowest_form": {"direction": ["[1 1 0]", null, "[1 0 0]"], "mean_distance_from_Sn_to_its_11_nearest_Ru_Å": [2.735, 2.74, 2.747], "mean_distance_from_an_empty_site_of_Ru_to_its_neighbours_Å": [2.648, 2.655, 2.661]}, "saddle": {"direction": ["[0 1 0]", null, "[1 0 0]"], "mean_distance_from_Sn_to_its_11_nearest_Ru_Å": [2.692, 2.697, 2.703], "mean_distance_from_an_empty_site_of_Ru_to_its_neighbours_less_any_that_has_left_its_site_Å": [2.689, 2.693, 2.699]}, "barrier_eV": [2.621, 2.681, 2.611]}}, "run_times": ["PBEsol relaxation and search for lower states of the perfect supercell, in the DFT code (96 atoms): 56 s on 32 vCPUs (AMD EPYC).", "PBEsol relaxation and search for lower states, in the DFT code (95 atoms): 487 s on 32 vCPUs (Intel Xeon).", "PBEsol relaxations and searches for lower states under strain of the perfect supercell, in the DFT code, 5 runs (96 atoms): 111 to 219 s each on 32 vCPUs (AMD EPYC).", "PBEsol relaxations and searches for lower states under strain, in the DFT code, 3 runs (95 atoms): 925 to 2,227 s each on 32 vCPUs (AMD EPYC).", "PBEsol saddle search, in the DFT code (95 atoms): 280 s on 32 vCPUs (AMD EPYC).", "PBEsol saddle search and search for lower states, in the DFT code (95 atoms): 450 s on 32 vCPUs (AMD EPYC).", "PBEsol saddle searches and searches for lower states under strain, in the DFT code, 3 runs (95 atoms): 899 to 1,614 s each on 32 vCPUs (AMD EPYC).", "r²SCAN relaxation and search for lower states of the perfect supercell, in the DFT code (96 atoms): 87 s on 32 vCPUs (AMD EPYC).", "r²SCAN relaxation and search for lower states, in the DFT code (95 atoms): 804 s on 32 vCPUs (AMD EPYC).", "r²SCAN saddle search and search for lower states, in the DFT code (95 atoms): 689 s on 32 vCPUs (AMD EPYC).", "RPBE relaxation and search for lower states of the perfect supercell, in the DFT code (96 atoms): 60 s on 32 vCPUs (AMD EPYC).", "RPBE relaxation and search for lower states, in the DFT code (95 atoms): 515 s on 32 vCPUs (AMD EPYC).", "RPBE saddle search and search for lower states, in the DFT code (95 atoms): 515 s on 32 vCPUs (AMD EPYC)."]}